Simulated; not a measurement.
{"formula": "ScO", "space_group": "Pmmn", "property": "surface energy and work function", "of": {"face": "(1 0 1)", "termination": "2 O, with O at 0.10 Å beneath it as cut"}, "method": {"name": "r²SCAN on a slab", "program": "dft", "known_error": "In our r²SCAN tests, work functions were 0.2 eV too low on average and up to 0.7 (37 faces of 16 crystals), and five elements' mean surface energies within 21% of measurement; compounds' are untested."}, "notes": ["The surface stress is rough: in our test on one face of a metal, it went from 0.8 to 1.9 N/m with the mesh and the thickness.", "The cut breaks 19.6 Sc–Sc (3.19 to 3.52 Å) and 9.8 Sc–O (2.06 to 2.11 Å) bonds per nm², for the two new faces together.", "The slab is bare and stoichiometric. A learned potential (PET-OMat) chose its cut and starting positions, from which r²SCAN relaxed it. A reconstruction may have been missed, and no other thickness was tried."], "values": {"surface_energy_J_per_m2": 0.94, "work_function_eV": 3.22, "tensile_surface_stress_averaged_over_directions_N_per_m": -0.6, "outer_atoms_move_out_from_slab_middle_A": {"O": -0.11}}, "structure": {"origin_choice": 2, "cell": {"a": 3.446, "b": 10.207, "c": 4.911}, "sites": [["Sc", "2a", 0.25, 0.25, 0.1835], ["Sc", "4e", 0.25, 0.5732, 0.273], ["O", "2b", 0.25, 0.75, 0.0457], ["O", "4e", 0.25, 0.1079, 0.49]], "relaxed_in": "r²SCAN", "starting_structure": "a calculated one from the Alexandria database", "slab": {"atoms": 48, "thickness_A": 11.3, "surface_cell": {"a": 6.0, "b": 10.21, "gamma": 90.0}}}, "ground_state": {"method": "r²SCAN", "program": "dft", "energy_above_hull_meV_per_atom": 76, "magnetic_order": "none"}, "run_times": {"this_property": ["The learned potential PET-OMat, first guess at the structure, which DFT may not use (12 atoms): 10 s on 4 vCPUs (Intel Xeon).", "The learned potential PET-OMat, screening and relaxations of candidate slabs, 3 runs (at most 112 atoms): from 42 s (1 face) to 5.6 min (13 faces) on 16 vCPUs, summing to 8.8 min.", "r²SCAN relaxation in a fixed cell (48 atoms, 28 k-points, cell with vacuum, 9 steps): 76 s on 16 vCPUs (AMD EPYC).", "r²SCAN single point, 2 runs: 17 s (12 atoms, 1,380 k-points) and 46 s (48 atoms, 60 k-points, cell with vacuum) on 16 vCPUs (AMD EPYC).", "r²SCAN single point (12 atoms, 1,232 k-points): 64 s on 4 vCPUs (Intel Xeon Platinum 8259CL).", "r²SCAN relaxation in a fixed cell (24 atoms, 88 k-points, cell with vacuum, 6 steps): 2.1 min on 4 vCPUs (Intel Xeon 6975P-C).", "r²SCAN relaxation in a fixed cell, 2 runs (cell with vacuum): 1.7 min (48 atoms, 44 k-points, 8 steps) and 1.9 min (72 atoms, 24 k-points, 7 steps) on 16 vCPUs (AMD EPYC).", "r²SCAN single point (24 atoms, 176 k-points, cell with vacuum): 83 s on 4 vCPUs (AMD EPYC 9R45).", "r²SCAN single point, 4 runs: from 32 s (24 atoms, 672 k-points) to 1.8 min (72 atoms, 48 k-points, cell with vacuum) on 16 vCPUs (AMD EPYC), summing to 4.2 min.", "Together these used 5.4 vCPU-hours.", "These runs were for 4 cuts of its faces together."]}}